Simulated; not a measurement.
{"material": "Os(0001) on LiGaO₂(010) (β-NaFeO₂ structure)", "family": "metal films on oxides and halides", "design": {"metal": "Os(0001)", "substrate": "LiGaO2(010)"}, "interface": "Os(0001) on LiGaO₂(010) (β-NaFeO₂ structure)", "metal_structure": "hcp", "model": "A clean film on a clean face, at 0 K. It is strained to a common cell with at least six of its atoms to a layer, and never to a smaller one or a multiple of that, even where the two lattices match, so it usually meets the face at many different sites. The work of adhesion is the work to part them, or twice the metal's surface energy if that is less. The contact angle follows from it by the Young–Dupré equation.", "method": "r²SCAN+rVV10 with PAW at 450 eV, in the DFT code. The learned potential PET-MAD searched for the face's reconstruction and the film's placing, and DFT relaxed the lowest that it found, with the ceramic's lower half held and the film's outer layers rigid. There is no dipole correction. Each material's crystal and surface energy, and an insulator's band edges, were calculated once beforehand, and aren't among this design's timed runs.", "check_against_measurements": {"summary": "The work of adhesion was compared with published wetting, mostly read at second hand (Harding 1970, Ogino 1973, Li 1992, Gladkikh 2015, and others). Nearly all is of liquid drops, whose works were divided by 0.78, the median ratio of the liquids' measured tensions to the calculated surface energies. On 46 pairs, changes were 0.73 J/m² off, against 0.84 for predicting none, but changes of substrate alone were no better than predicting none, and Fe, Co and Ni on silica came out about 1 J/m² too low. So the least change is supported only for a change of metal. A single contact angle, fitted to all pairs, does better, at 0.60. Pairs that reacted in the laboratory were left out, though some are allowed here, such as Ti on MgO. The angle was not scored, and the height and the barrier are unchecked. Three pairs that were found later, on Y₂O₃ and BaTiO₃, were missed by 0.4 to 0.6 J/m², and leave those figures nearly as they are. Only 16 of the listed crystals were compared, so the rest are unchecked, as are films of Sb, Bi and compounds.", "properties": {"work of adhesion": {"bar": "missed, with an error in a change of 0.73 J/m² where at most 0.45 was allowed, and 73% of signs right where 80% were needed", "least_change_taken_as_resolved": "0.8 J/m²"}}, "failed": {"a work of adhesion's change between two substrates": "an error in a change of 0.68 J/m², against a bar of 0.45 and 0.60 for predicting no change"}}, "work_of_adhesion_J_per_m2": 1.57, "work_to_part_J_per_m2": 1.57, "work_to_part_before_sides_relax_J_per_m2": 2.56, "work_to_part_by_PET_MAD_J_per_m2": 1.15, "given_back_as_sides_relax_J_per_m2": {"film": 0.12, "ceramic": 0.87}, "contact_angle_degrees": 125, "metal_surface_energy_J_per_m2": 3.64, "ceramic_surface_energy_mean_of_both_faces_J_per_m2": 1.57, "first_layer_above_highest_ceramic_atom_angstrom": 2.09, "first_layer_to_nearest_ceramic_atom": {"Os–O": {"least_angstrom": 2.07, "mean_angstrom": 2.76, "film_atoms": 13, "film_atoms_near_the_least": 5, "near_means_within_angstrom": 0.35}, "Os–Ga": {"least_angstrom": 2.44, "mean_angstrom": 3.05, "film_atoms": 13, "film_atoms_near_the_least": 3, "near_means_within_angstrom": 0.35}, "Os–Li": {"least_angstrom": 2.73, "mean_angstrom": 3.26, "film_atoms": 13, "film_atoms_near_the_least": 6, "near_means_within_angstrom": 0.35}}, "in_the_top_angstrom_of_a_cell_of_the_bare_face": "2 O, 1 Li and 1 Ga", "area_angstrom2": 80.4, "film_principal_strains": [0.0161, -0.0575], "angle_as_laid_between_film_shortest_in_plane_bond_and_face_shortest_repeat_degrees": 8.8, "k_mesh": [4, 3, 1], "electron_barrier_with_HSE06_edges_eV": 1.9, "ceramic_HSE06_gap_on_its_mesh_eV": 5.12, "barrier_range_over_the_middle_atoms_eV": 0.34, "barrier_definition": "The bulk's HSE06 conduction edge, lined up on the electrostatic potential at the slab's middle atoms, less the slab's r²SCAN+rVV10 Fermi level. The range is the span of those atoms' line-ups. That span is between single sites of a thin, relaxed slab, and isn't the mean's error. In 173 test designs the innermost atoms alone moved the mean by at most about 0.25 eV.", "bulk_HSE06_and_r2SCAN_edges_seconds_on_16_CPUs": 58, "crystals": ["LiGaO₂ is indexed in Pna21, with a = 5.373 Å, b = 6.331 Å, c = 4.986 Å, as DFT relaxed it. It started from the Crystallography Open Database's entry 1526802, which PET-MAD relaxed first."], "structure_relaxed_by_PET_MAD": {"cell_angstrom": [[4.986, 5.373, 0.0], [-9.973, 5.373, 0.0], [0.0, 0.0, 31.023]], "elements": ["O", "O", "O", "Ga", "Ga", "Ga", "Li", "Li", "Li", "O", "O", "O", "O", "O", "O", "Li", "Li", "Li", "Ga", "Ga", "Ga", "O", "O", "O", "O", "O", "O", "Ga", "Ga", "Ga", "Li", "Li", "Li", "O", "O", "O", "O", "O", "O", "Li", "Li", "Li", "Ga", "Ga", "Ga", "O", "O", "O", "O", "O", "O", "Ga", "Ga", "Ga", "Li", "Li", "Li", "O", "O", "O", "O", "O", "O", "Li", "Li", "Li", "Ga", "Ga", "Ga", "O", "O", "O", "O", "O", "O", "Ga", "Ga", "Ga", "Li", "Li", "Li", "O", "O", "O", "O", "O", "O", "Li", "Li", "Li", "Ga", "Ga", "Ga", "O", "O", "O", "Os", "Os", "Os", "Os", "Os", "Os", "Os", "Os", "Os", "Os", "Os", "Os", "Os", "Os", "Os", "Os", "Os", "Os", "Os", "Os", "Os", "Os", "Os", "Os", "Os", "Os", "Os", "Os", "Os", "Os", "Os", "Os", "Os", "Os", "Os", "Os", "Os", "Os", "Os", "Os", "Os", "Os", "Os", "Os", "Os", "Os", "Os", "Os", "Os", "Os", "Os", "Os"], "positions_angstrom": [[-4.338, 10.361, 5.5], [0.648, 4.988, 5.5], [-4.338, 4.988, 5.5], [-5.042, 8.826, 5.855], [-0.056, 3.453, 5.855], [-5.042, 3.453, 5.855], [-7.501, 4.929, 5.558], [2.472, 4.929, 5.558], [-2.515, 4.929, 5.558], [-1.803, 8.482, 5.654], [-6.789, 8.482, 5.654], [-1.803, 3.11, 5.654], [-4.309, 7.698, 7.083], [0.677, 2.325, 7.083], [-4.309, 2.325, 7.083], [-4.926, 5.898, 7.061], [0.06, 0.525, 7.061], [0.06, 5.898, 7.061], [-2.461, 7.609, 7.132], [-7.447, 7.609, 7.132], [-2.461, 2.236, 7.132], [-1.905, 5.863, 7.204], [-6.891, 5.863, 7.204], [3.082, 5.863, 7.204], [-1.908, 8.547, 8.642], [-6.894, 8.547, 8.642], [-1.908, 3.174, 8.642], [-7.452, 4.931, 8.702], [2.52, 4.931, 8.702], [-2.466, 4.931, 8.702], [-4.935, 8.505, 8.771], [0.051, 3.132, 8.771], [-4.935, 3.132, 8.771], [-4.318, 10.375, 8.779], [0.669, 5.002, 8.779], [-4.318, 5.002, 8.779], [-1.822, 5.753, 10.229], [-6.808, 5.753, 10.229], [3.165, 5.753, 10.229], [-2.443, 7.621, 10.294], [-7.429, 7.621, 10.294], [-2.443, 2.248, 10.294], [-4.957, 5.82, 10.305], [0.029, 0.447, 10.305], [0.029, 5.82, 10.305], [-4.407, 7.576, 10.372], [0.58, 2.203, 10.372], [0.58, 7.576, 10.372], [-4.414, 10.263, 11.824], [0.578, 4.897, 11.823], [-4.424, 4.9, 11.829], [-4.968, 8.504, 11.877], [0.039, 3.136, 11.884], [-4.944, 3.131, 11.881], [-7.427, 4.928, 11.893], [2.536, 4.942, 11.868], [-2.438, 4.928, 11.889], [-1.813, 8.429, 11.936], [-6.821, 8.421, 11.957], [-1.81, 3.089, 11.959], [-4.335, 7.66, 13.398], [0.645, 2.316, 13.44], [0.705, 7.72, 13.425], [-4.948, 5.82, 13.49], [0.033, 0.43, 13.478], [0.09, 5.83, 13.494], [-2.488, 7.56, 13.41], [-7.478, 7.623, 13.48], [-2.425, 2.294, 13.495], [-1.879, 5.832, 13.577], [-6.919, 5.868, 13.669], [3.054, 5.891, 13.491], [-1.91, 8.487, 14.88], [-6.932, 8.607, 14.941], [-1.89, 3.218, 15.035], [-7.51, 4.821, 15.069], [2.577, 4.998, 15.034], [-2.39, 4.984, 15.138], [-5.0, 8.418, 15.151], [0.138, 3.092, 15.237], [-4.938, 3.243, 15.003], [-9.337, 4.866, 15.154], [0.727, 5.048, 15.255], [-4.242, 5.078, 15.162], [-1.706, 5.839, 16.652], [-6.764, 5.164, 16.741], [3.314, 6.036, 16.36], [-1.714, 7.797, 16.582], [-7.102, 7.567, 16.516], [-2.587, 2.293, 16.546], [-4.921, 5.656, 16.764], [0.103, 0.274, 16.753], [0.181, 5.919, 16.777], [-5.249, 7.5, 16.897], [1.088, 1.867, 16.897], [0.226, 7.846, 16.796], [-6.178, 11.951, 19.067], [-7.249, 9.503, 19.062], [-3.477, 12.422, 18.941], [-7.614, 14.051, 19.086], [-8.79, 11.512, 19.083], [-4.964, 14.475, 19.036], [-10.244, 13.614, 18.922], [-11.542, 11.119, 18.958], [-11.886, 15.678, 18.893], [-13.021, 13.229, 19.048], [-9.159, 16.071, 19.07], [-14.559, 15.279, 19.024], [-15.62, 12.853, 18.946], [-6.184, 13.508, 21.171], [-7.341, 11.025, 21.208], [-3.505, 13.912, 21.13], [-7.713, 15.587, 21.208], [-8.89, 13.108, 21.163], [-10.057, 10.604, 21.14], [-10.447, 15.146, 21.101], [-11.55, 12.687, 21.096], [-11.948, 17.222, 21.061], [-13.082, 14.761, 21.15], [-14.26, 12.27, 21.153], [-4.65, 11.444, 21.125], [-15.79, 14.322, 21.159], [-6.08, 11.984, 23.368], [-7.23, 9.504, 23.368], [-3.395, 12.397, 23.368], [-7.614, 14.05, 23.368], [-8.764, 11.57, 23.368], [-4.929, 14.464, 23.368], [-10.299, 13.637, 23.368], [-11.45, 11.157, 23.368], [-11.833, 15.704, 23.368], [-12.984, 13.224, 23.368], [-9.148, 16.117, 23.368], [-14.518, 15.29, 23.368], [-15.669, 12.81, 23.368], [-6.207, 13.499, 25.523], [-7.358, 11.019, 25.523], [-3.522, 13.912, 25.523], [-7.742, 15.566, 25.523], [-8.892, 13.086, 25.523], [-10.043, 10.606, 25.523], [-10.427, 15.152, 25.523], [-11.577, 12.673, 25.523], [-11.961, 17.219, 25.523], [-13.112, 14.739, 25.523], [-14.262, 12.259, 25.523], [-4.673, 11.433, 25.523], [-15.796, 14.326, 25.523]]}, "structure_relaxed_by_DFT": {"cell_angstrom": [[4.986, 5.373, 0.0], [-9.973, 5.373, 0.0], [0.0, 0.0, 31.023]], "elements": ["O", "O", "O", "Ga", "Ga", "Ga", "Li", "Li", "Li", "O", "O", "O", "O", "O", "O", "Li", "Li", "Li", "Ga", "Ga", "Ga", "O", "O", "O", "O", "O", "O", "Ga", "Ga", "Ga", "Li", "Li", "Li", "O", "O", "O", "O", "O", "O", "Li", "Li", "Li", "Ga", "Ga", "Ga", "O", "O", "O", "O", "O", "O", "Ga", "Ga", "Ga", "Li", "Li", "Li", "O", "O", "O", "O", "O", "O", "Li", "Li", "Li", "Ga", "Ga", "Ga", "O", "O", "O", "O", "O", "O", "Ga", "Ga", "Ga", "Li", "Li", "Li", "O", "O", "O", "O", "O", "O", "Li", "Li", "Li", "Ga", "Ga", "Ga", "O", "O", "O", "Os", "Os", "Os", "Os", "Os", "Os", "Os", "Os", "Os", "Os", "Os", "Os", "Os", "Os", "Os", "Os", "Os", "Os", "Os", "Os", "Os", "Os", "Os", "Os", "Os", "Os", "Os", "Os", "Os", "Os", "Os", "Os", "Os", "Os", "Os", "Os", "Os", "Os", "Os", "Os", "Os", "Os", "Os", "Os", "Os", "Os", "Os", "Os", "Os", "Os", "Os", "Os"], "positions_angstrom": [[-4.338, 10.361, 5.5], [0.648, 4.988, 5.5], [-4.338, 4.988, 5.5], [-5.042, 8.826, 5.855], [-0.056, 3.453, 5.855], [-5.042, 3.453, 5.855], [-7.501, 4.929, 5.558], [2.472, 4.929, 5.558], [-2.515, 4.929, 5.558], [-1.803, 8.482, 5.654], [-6.789, 8.482, 5.654], [-1.803, 3.11, 5.654], [-4.309, 7.698, 7.083], [0.677, 2.325, 7.083], [-4.309, 2.325, 7.083], [-4.926, 5.898, 7.061], [0.06, 0.525, 7.061], [0.06, 5.898, 7.061], [-2.461, 7.609, 7.132], [-7.447, 7.609, 7.132], [-2.461, 2.236, 7.132], [-1.905, 5.863, 7.204], [-6.891, 5.863, 7.204], [3.082, 5.863, 7.204], [-1.908, 8.547, 8.642], [-6.894, 8.547, 8.642], [-1.908, 3.174, 8.642], [-7.452, 4.931, 8.702], [2.52, 4.931, 8.702], [-2.466, 4.931, 8.702], [-4.935, 8.505, 8.771], [0.051, 3.132, 8.771], [-4.935, 3.132, 8.771], [-4.318, 10.375, 8.779], [0.669, 5.002, 8.779], [-4.318, 5.002, 8.779], [-1.822, 5.753, 10.229], [-6.808, 5.753, 10.229], [3.165, 5.753, 10.229], [-2.443, 7.621, 10.294], [-7.429, 7.621, 10.294], [-2.443, 2.248, 10.294], [-4.957, 5.82, 10.305], [0.029, 0.447, 10.305], [0.029, 5.82, 10.305], [-4.407, 7.576, 10.372], [0.58, 2.203, 10.372], [0.58, 7.576, 10.372], [-4.406, 10.259, 11.813], [0.583, 4.892, 11.813], [-4.419, 4.896, 11.82], [-4.969, 8.505, 11.878], [0.034, 3.137, 11.882], [-4.948, 3.131, 11.879], [-7.423, 4.928, 11.896], [2.537, 4.935, 11.866], [-2.439, 4.925, 11.887], [-1.816, 8.428, 11.923], [-6.82, 8.417, 11.944], [-1.814, 3.085, 11.942], [-4.33, 7.657, 13.389], [0.646, 2.308, 13.423], [0.703, 7.706, 13.408], [-4.95, 5.819, 13.48], [0.034, 0.425, 13.474], [0.088, 5.822, 13.486], [-2.485, 7.553, 13.4], [-7.479, 7.611, 13.465], [-2.427, 2.273, 13.473], [-1.874, 5.828, 13.552], [-6.911, 5.863, 13.648], [3.062, 5.877, 13.472], [-1.893, 8.484, 14.858], [-6.922, 8.593, 14.917], [-1.89, 3.203, 14.997], [-7.502, 4.814, 15.054], [2.576, 4.982, 15.018], [-2.399, 4.964, 15.102], [-5.001, 8.422, 15.131], [0.129, 3.075, 15.23], [-4.928, 3.228, 14.988], [-9.327, 4.878, 15.112], [0.724, 5.042, 15.196], [-4.249, 5.064, 15.117], [-1.704, 5.815, 16.608], [-6.768, 5.221, 16.707], [3.308, 6.015, 16.349], [-1.709, 7.745, 16.525], [-7.11, 7.507, 16.458], [-2.583, 2.284, 16.5], [-4.905, 5.64, 16.735], [0.112, 0.258, 16.722], [0.184, 5.884, 16.742], [-5.247, 7.496, 16.869], [1.052, 1.904, 16.881], [0.213, 7.82, 16.767], [-6.172, 11.966, 19.024], [-7.239, 9.503, 19.023], [-3.47, 12.426, 18.92], [-7.599, 14.055, 19.031], [-8.785, 11.522, 19.042], [-4.946, 14.493, 18.995], [-10.248, 13.625, 18.874], [-11.546, 11.114, 18.92], [-11.872, 15.685, 18.874], [-13.014, 13.24, 19.006], [-9.154, 16.082, 19.044], [-14.545, 15.304, 18.994], [-15.617, 12.867, 18.905], [-6.196, 13.51, 21.106], [-7.354, 11.023, 21.127], [-3.505, 13.917, 21.083], [-7.735, 15.576, 21.151], [-8.882, 13.117, 21.111], [-10.055, 10.609, 21.09], [-10.442, 15.15, 21.067], [-11.56, 12.685, 21.052], [-11.948, 17.227, 21.033], [-13.093, 14.751, 21.095], [-14.255, 12.28, 21.106], [-4.645, 11.442, 21.095], [-15.786, 14.332, 21.112], [-6.088, 11.985, 23.275], [-7.239, 9.505, 23.275], [-3.404, 12.398, 23.275], [-7.623, 14.051, 23.275], [-8.773, 11.571, 23.275], [-4.938, 14.464, 23.275], [-10.308, 13.638, 23.275], [-11.458, 11.158, 23.275], [-11.842, 15.704, 23.275], [-12.993, 13.224, 23.275], [-9.157, 16.118, 23.275], [-14.527, 15.291, 23.275], [-15.678, 12.811, 23.275], [-6.216, 13.5, 25.43], [-7.367, 11.02, 25.43], [-3.531, 13.913, 25.43], [-7.751, 15.567, 25.43], [-8.901, 13.087, 25.43], [-10.052, 10.607, 25.43], [-10.436, 15.153, 25.43], [-11.586, 12.674, 25.43], [-11.97, 17.22, 25.43], [-13.12, 14.74, 25.43], [-14.271, 12.26, 25.43], [-4.682, 11.434, 25.43], [-15.805, 14.327, 25.43]]}, "run_times": ["search of a film's placings with PET-MAD (148 atoms): 225 s on 16 vCPUs (AMD EPYC).", "r²SCAN+rVV10 relaxation of a slab, 5 runs (52 to 148 atoms): 43 to 1,123 s each on 16 vCPUs (AMD EPYC).", "r²SCAN+rVV10 levels of a slab (148 atoms): 185 s on 16 vCPUs (AMD EPYC)."]}